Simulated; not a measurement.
{"formula": "TiCuSn", "space_group": "P6_3mc", "property": "vacancy", "of": {"defect": "Cu vacancy", "charge": 0}, "method": {"name": "r²SCAN supercell, relaxed in a fixed cell", "program": "dft", "known_error": "In 25 pure metals the vacancy's energy was 0.3 eV from the measured one on average and up to 1.1 eV off; no alloy or metallic compound was checked, and of magnetic compounds only two oxides, whose O vacancies were 0.3 and 0.9 eV too high."}, "notes": ["It is in an antiferromagnetic supercell of 48 atoms that repeats every 9.7 Å.", "The values leave out spin–orbit coupling."], "caution": "Some of these results are doubtful; see the notes after them.", "values": {"formation_energy_with_its_atom_put_in_its_element_eV": 0.17, "the_same_with_no_atom_moved_eV": 0.43, "element_as": "fcc Cu (space group Fm-3m)", "change_of_net_moment_muB": 0.1}, "structure": {"cell": {"a": 4.367, "c": 6.098}, "sites": [["Ti", "2a", 0, 0, 0], ["Cu", "2b", "1/3", "2/3", 0.2008], ["Sn", "2b", "1/3", "2/3", 0.7568]], "relaxed_in": "r²SCAN", "starting_structure": "a calculated one from the Materials Project"}, "ground_state": {"method": "r²SCAN", "program": "dft", "energy_above_hull_meV_per_atom": 8, "magnetic_order": "antiferromagnetic", "kind_of_order_is_decided_in_this_method": false}, "notes_on_the_results": {"notes": ["Relaxing moves the nearest atoms: 4 Sn by 0.01 to 0.19 Å inwards; 3 Ti by 0.01 Å inwards.", "A learned potential (PET-OMat) gave DFT its first guess, and found no other low minimum by pushing the atoms around this vacancy.", "The crystal lies above a mixture that has elemental Cu, so Cu's chemical potential in it may be above the element's, which would raise the energy by as much.", "The remaining notes are on the crystal's structure and ground state.", "The magnetic order is undecided, since the lowest states are too close to rank with confidence. Only some starts reach its moments, and DFT often gives such a metal moments that the real one lacks, so this one's may not be real."]}, "run_times": {"this_property": ["The learned potential PET-OMat, relaxations of a supercell with a vacancy (47 atoms, 1 defect position): 21 s on 16 vCPUs (AMD EPYC).", "r²SCAN relaxation in a fixed cell, 2 runs (3×3×3 k-mesh, spin-polarised, 4 steps): 1.7 min (47 atoms) and 3.7 min (48 atoms) on 16 vCPUs.", "r²SCAN single point, 3 runs (spin-polarised): from 61 s (12 atoms, 768 k-points) to 6.4 min (47 atoms, 192 k-points) on 16 vCPUs, summing to 9.8 min.", "r²SCAN single point (12 atoms, 108 k-points, spin-polarised): 63 s on 4 vCPUs (Intel Xeon).", "Together these used 4.2 vCPU-hours.", "Its runs, timed or not, include those on the perfect crystal, but not any shared ones behind its element's energy."]}}